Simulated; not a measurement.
{"step": "Ta(NH2)Cl4* → Ta(HCl)(NH)Cl3*", "face": "ε-TaN(10-11)", "about": "Part of a network of reactions for the thermal atomic layer deposition of TaN on itself. The slab was cut from the crystal at rev-vdW-DF2's lattice (a = 5.210, c = 2.913 Å), and is 9.2 Å thick, with its lowest 58% of atoms held and N outermost. In rev-vdW-DF2 it had the lowest surface energy of 12 endings with the film's own formula, of 4 low-index faces that aren't polar, each in its smallest cell. In rev-vdW-DF2's tests of this slab with Cl, CO and an adatom, a finer k-mesh than the energies' moved an energy of adsorption by up to 0.02 eV (0.7%), a wider cell (where the site was the same) by 0.006 eV (0.3%), and more held layers by 0.03 eV (1.1%), where the percentages are of those energies' mean size. Vibrations are taken on a rigid slab, so by the reduced mass the stretch of a bond to one of its N, other than H's, can be a quarter or more too low. The film is taken to be this form of the crystal, though it may grow in another, or be amorphous.", "method": "Plane-wave PAW DFT in our DFT code. rev-vdW-DF2 made the structures and vibrations, from starts that learned potentials proposed, and r²SCAN+rVV10, optB88-vdW and RPBE are single points on those structures. optB88-vdW is close kin to rev-vdW-DF2, so their agreement shows little, and RPBE has no dispersion, so it binds large fragments too weakly. A star marks what is adsorbed. Each fragment is alone in its cell on a clean face, where a film that grows is crowded and rough. Energies are electronic, with no zero-point energy unless they say so. The slab is Ta48N48, with its lowest 56 atoms held, in a cell of 1.12 nm² by 27.5 Å, with a dipole correction. Its k-mesh is 2×2 shifted for structures and 3×3 shifted for energies, which are extrapolated from a Gaussian smearing of 0.2 eV. Each energy had a search for lower electronic states. rev-vdW-DF2's also tested for a magnet, and the other methods have spin only where it found one. Wavenumbers are with the slab held still, so by the reduced mass the stretch of a bond to one of its atoms is too low, by up to about half where that atom is much the lighter. Reactants and products are each at their lowest found, and apart, from runs that aren't among those timed here. Atoms count as bonded within 1.22 times the sum of their covalent radii plus 0.1 Å, and hollows of different stacking aren't told apart.", "search": "The learned potential PET-MAD began 36 scans and 80 guesses with the bonds half made, and refined the lowest, which it also tried at 24 other places. Another learned potential climbed from 32 copies of the lowest tops. A second search began from a low pose of Ta(NH2)Cl4* that DFT had relaxed. DFT tried 2 of the lowest paths, and a lower one may exist. Moves between sites and conformers are taken to be faster than the step. One calculator jumped between all these structures, which is the likely cause of any warning on its trajectory's energy.", "known_errors": ["Against 15 barriers of small molecules on Ru, Rh, Ir and NiAl, derived from measurements (three are those of functionals that match molecular beams, one of them RPBE), the mean absolute error was 0.41 eV (46% of the mean size) in rev-vdW-DF2, 0.50 (55%) in r²SCAN+rVV10, 0.35 (39%) in optB88-vdW and 0.16 (18%) in RPBE. On average rev-vdW-DF2 put the 7 from the gas 0.56 eV (77%) too low, the 5 splittings on the surface 0.29 eV (31%) too low and the 3 recombinations 0.28 eV (22%) too high. In rev-vdW-DF2, 29 differences between them of over 0.2 eV (0.87 on average) were 58% off, and 86% had the right sign. So rev-vdW-DF2 missed our pass mark (0.2 eV and 25%, with differences under 50% off and 85% right in sign). RPBE met it. Trends between faces are barely tested. No measured case had a halogen, a precursor or a large ligand, or was on Mo or a silicide.", "In all 26 whole reactions that were checked against tabulated enthalpies (of metal halides, carbonyls and RuO₄), all four methods put the way from the gaseous precursor to the film too far uphill, by a mean 1.6 to 1.9 eV a molecule (47% to 57% of the mean size). Their spread doesn't show this error, and how it's shared among the steps is unknown.", "A random 162 steps were searched again on PET-MAD alone, about three times as hard and from another seed. In rev-vdW-DF2 its top was over 0.1 eV lower (about 14% of a typical barrier) in 24, and that much higher in 11. Only 10 of the lower ones were converged saddles that lead to the products, and those were at most 0.5 eV lower.", "As a test of the program alone, VASP made r²SCAN+rVV10 single points on the same structures for 1099 steps of smaller fragments without spin. Its barriers differed from our DFT code's by a mean 0.004 eV (0.6% of their mean size), and by at most 0.03."], "outcome": "The top is a saddle that was converged on DFT's forces, with a negative curvature along its mode. DFT relaxations from its two sides gave the structures before and after it. Those could stop at 0.05 eV/Å, so either may be a shelf and no true minimum.", "top_above_the_reactants_eV": {"rev-vdW-DF2": 1.71, "r²SCAN+rVV10": 1.78, "optB88-vdW": 1.66, "RPBE": 1.36, "range": "0.42 eV, 26% of their mean size (0.12 eV without RPBE)"}, "reaction_energy_eV": {"rev-vdW-DF2": 1.36, "r²SCAN+rVV10": 1.4, "optB88-vdW": 1.33, "RPBE": 1.05, "range": "0.35 eV, 27% of their mean size (0.07 eV without RPBE)", "signs": "agree"}, "rates": {"about": "By transition-state theory, at kT/h over the highest in free energy of the top and the two sides, with no tunnelling, diffusion or count of equivalent paths. Where two fragments meet, a constant is per site, and is to be multiplied by both coverages. The adsorbate's atoms vibrate harmonically on a rigid slab, with imaginary modes and those under 50 cm⁻¹ raised to that, which understates the entropy of what is loosely bound.", "°C": [200, 300, 400], "forward": {"rev-vdW-DF2_zero_point_change_to_the_top_eV": -0.17, "rev-vdW-DF2_prefactor_over_the_top_at_300_°C_per_s": "1.9e+13", "log10_rate_constant_per_s": {"rev-vdW-DF2": [-3.2, -0.2, 1.8], "r²SCAN+rVV10": [-3.9, -0.8, 1.3], "optB88-vdW": [-2.7, 0.2, 2.2], "RPBE": [0.6, 2.9, 4.5], "range": [4.5, 3.7, 3.2], "range_without_RPBE": [1.2, 1.0, 0.9]}}, "backward": {"rev-vdW-DF2_zero_point_change_to_the_top_eV": -0.05, "rev-vdW-DF2_prefactor_over_the_top_at_300_°C_per_s": "1.0e+12", "log10_rate_constant_per_s": {"rev-vdW-DF2": [8.8, 9.4, 9.8], "r²SCAN+rVV10": [8.5, 9.1, 9.6], "optB88-vdW": [9.0, 9.6, 9.9], "RPBE": [9.3, 9.8, 10.1], "range": [0.8, 0.7, 0.5], "range_without_RPBE": [0.5, 0.5, 0.3]}}}, "in_rev-vdW-DF2": {"apart": {"Ta(NH2)Cl4*": "Ta to 2 N and 3 Ta; Cl to 1 Ta (×3); N to 2 Ta", "Ta(HCl)(NH)Cl3*": "Ta to 1 N and 2 Ta; Cl to 1 Ta (×2); N to 2 Ta"}, "along_the_path": {"before": {"eV_against_the_top_on_the_structures_mesh": -1.39, "parting_N6–H8_Å": 1.03, "forming_Cl4–H8_Å": 3.2, "bonded": "Ta to 1 N and 4 Ta; Cl to 1 Ta (×2); N to 1 Ta"}, "top": {"eV_against_the_top_on_the_structures_mesh": 0.0, "parting_N6–H8_Å": 1.51, "forming_Cl4–H8_Å": 1.45, "bonded": "Ta to 1 N and 4 Ta; Cl to 1 Ta (×2); N to 1 Ta"}, "after": {"eV_against_the_top_on_the_structures_mesh": -0.4, "parting_N6–H8_Å": 3.66, "forming_Cl4–H8_Å": 1.32, "bonded": "Ta to 1 N and 4 Ta; Cl to 1 Ta (×2); N to 2 Ta"}}, "at_the_top": {"bonds_to_the_slab_Å": {"Ta1–N(s)": [2.23], "Ta1–Ta(s)": [2.89, 3.07, 3.36, 3.37], "Cl2–Ta(s)": [2.51], "Cl3–Ta(s)": [2.53], "N6–Ta(s)": [2.03]}, "own_bonds_Å": {"Ta1–Cl2": 2.54, "Ta1–Cl3": 2.61, "Ta1–Cl4": 2.77, "Ta1–Cl5": 2.35, "Ta1–N6": 2.15, "N6–H7": 1.03, "Cl4–H8": 1.45}, "bader_charge_e": -1.08, "bader_charges_e": {"Ta1": 1.72, "Cl2": -0.6, "Cl3": -0.59, "Cl4": -0.44, "Cl5": -0.57, "N6": -1.37, "H7": 0.39, "H8": 0.38}, "work_function_eV": {"clean": 4.28, "with_it": 4.98}, "d_band_centre_of_the_bonded_atoms_when_clean_eV": 0.9, "largest_move_of_a_slab_atom_Å": 0.21, "wavenumbers_cm-1": "552i 53 66 72 85 106 126 145 161 172 183 210 238 250 277 309 325 463 638 666 807 1079 1354 3319", "structure_Å": "Ta1 0.00 0.00 1.46; Cl2 -0.43 -2.44 2.02; Cl3 -2.57 -0.33 1.78; Cl4 -0.51 0.99 3.99; Cl5 2.15 0.54 2.26; N6 -0.90 1.95 1.34; H7 -1.86 2.09 1.69; H8 -0.56 1.82 2.81; Ta(s) 0.85 0.28 -1.29; Ta(s) -2.58 0.21 -0.69; Ta(s) -0.43 -2.33 -0.49; Ta(s) -0.36 2.77 -0.43; N(s) 1.23 -1.23 0.06"}}, "doubts": ["Some of these results are doubtful; see the notes after them."], "notes_on_the_results": {"doubts": ["Ta(NH2)Cl4* is 0.27 eV higher in rev-vdW-DF2 in the lowest pose found with no bond past the usual limit."]}, "run_times": ["a search for a fragment's poses with the learned potential PET-MAD (104 atoms): 694 s on 16 vCPUs (AMD EPYC).", "a search for a step's saddles with the learned potential PET-MAD, 2 runs (104 atoms): 1,951 to 3,044 s each on 16 vCPUs (Intel Xeon).", "rev-vdW-DF2 search for a saddle and its ends in our DFT code, with the learned potential PET-MAD choosing the steps, 2 runs (104 atoms): 2,045 to 4,019 s each on 16 vCPUs (AMD EPYC, Intel Xeon).", "rev-vdW-DF2 relaxation of a slab in our DFT code (96 atoms): 72 s on 16 vCPUs (AMD EPYC).", "rev-vdW-DF2 single point on a slab in our DFT code, with a search for lower electronic states, 3 runs (96 to 104 atoms): 88 to 693 s each on 16 vCPUs (AMD EPYC, Intel Xeon).", "r²SCAN+rVV10 single point on a slab in our DFT code, with a search for lower electronic states, 2 runs (96 to 104 atoms): 280 to 505 s each on 16 vCPUs (AMD EPYC, Intel Xeon).", "optB88-vdW single point on a slab in our DFT code, with a search for lower electronic states, 2 runs (96 to 104 atoms): 127 to 191 s each on 16 vCPUs (Intel Xeon).", "RPBE single point on a slab in our DFT code, with a search for lower electronic states, 2 runs (96 to 104 atoms): 103 to 166 s each on 16 vCPUs (Intel Xeon).", "searches for saddles and their ends with a learned potential, and not DFT (104 atoms): 17 s on one shared H100.", "rev-vdW-DF2 force constants of an adsorbate by finite differences in our DFT code, 2 runs (104 atoms): 686 to 774 s each on 16 vCPUs (AMD EPYC, Intel Xeon)."]}